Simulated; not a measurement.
{"formula": "Zn2GeTe4", "space_group": "I-42m", "property": "Raman spectrum", "method": {"name": "harmonic modes at Γ, from force constants by displacements in r²SCAN+rVV10, and Born charges and Raman tensors by perturbation theory in r²SCAN, with Placzek's formula for a powder's areas at 532 nm and 300 K, off resonance", "program": "The DFT code, with our own scripts for the modes, their symmetries and their areas", "known_error": "In our tests on 40 insulators, half of 110 measured Raman lines were met within 1.4%, and nine in ten within 7%; the line of largest area was the one that is measured strongest in 8 of 10 crystals (whose spectra we took from memory), and no efficiency was set against a measured one."}, "notes": ["Strongest means of largest area. Widths aren't calculated, and a narrow line may stand taller.", "Only a few kinds of bond are examined in naming a mode's motion, so it may also stretch others.", "The values leave out spin–orbit coupling.", "The remaining notes are on the crystal's structure and ground state.", "Without spin–orbit coupling, a narrow gap in r²SCAN+rVV10 of a compound of Sb, Te, Hg or Tl can be too wide as well as too narrow.", "With spin–orbit coupling a gap in r²SCAN+rVV10 is usually too narrow, so it needn't be nearer the real one than the gap without."], "caution": "Some of these results are doubtful; see the notes after them.", "values": {"lines_allowed_by_symmetry": 12, "strongest_line_cm-1": 142, "strongest_line_percent_of_area": 37, "strongest_line_efficiency_1e-9_per_cm_per_sr": 19000, "total_efficiency_1e-9_per_cm_per_sr": 50000, "lines": [{"frequency_cm-1": 58, "symmetry": "E", "area_percent_of_strongest": 2, "kinetic_energy_and_motion": "Te 73%, Zn 23%"}, {"frequency_cm-1": 74, "symmetry": "B1", "area_percent_of_strongest": 4, "kinetic_energy_and_motion": "Zn 54%, Te 46%"}, {"frequency_cm-1": 74, "symmetry": "E", "area_percent_of_strongest": 25, "kinetic_energy_and_motion": "Te 63%, Zn 25%"}, {"frequency_cm-1": 101, "symmetry": "B2", "area_percent_of_strongest": 11, "kinetic_energy_and_motion": "Te 82%, Ge 18%"}, {"frequency_cm-1": 105, "symmetry": "A1", "area_percent_of_strongest": 97, "kinetic_energy_and_motion": "Te 100%"}, {"frequency_cm-1": 142, "symmetry": "A1", "area_percent_of_strongest": 100, "kinetic_energy_and_motion": "Te 100%"}, {"frequency_cm-1": 169, "symmetry": "E", "area_percent_of_strongest": 15, "kinetic_energy_and_motion": "Zn 73%, Te 27%; stretches Zn–Te"}, {"frequency_cm-1": 179, "symmetry": "E", "area_percent_of_strongest": "<1", "kinetic_energy_and_motion": "Zn 60%, Te 40%; stretches Zn–Te"}, {"frequency_cm-1": 181, "symmetry": "B2", "area_percent_of_strongest": "<1", "kinetic_energy_and_motion": "Zn 76%, Te 23%; stretches Zn–Te"}, {"frequency_cm-1": 188, "symmetry": "B1", "area_percent_of_strongest": 5, "kinetic_energy_and_motion": "Te 54%, Zn 46%; stretches Zn–Te"}, {"frequency_cm-1": 206, "symmetry": "B2", "area_percent_of_strongest": 7, "kinetic_energy_and_motion": "Ge 72%, Te 23%; stretches Ge–Te"}, {"frequency_cm-1": 226, "symmetry": "E", "area_percent_of_strongest": "<1", "kinetic_energy_and_motion": "Ge 74%, Te 25%; stretches Ge–Te"}], "optical_modes_by_where_symmetry_allows_them": {"Raman": "2A1 + 2B1", "Raman and infrared": "3B2 + 5E", "neither Raman nor infrared": "A2"}, "mean_electronic_permittivity": 9.55}, "structure": {"cell": {"a": 6.056, "c": 11.534}, "sites": [["Zn", "4d", 0, 0.5, 0.25], ["Ge", "2a", 0, 0, 0], ["Te", "8i", 0.2398, 0.2398, 0.3828]], "relaxed_in": "r²SCAN+rVV10", "starting_structure": "a calculated one, made by putting other elements into a structure from the Materials Project or the Crystallography Open Database and relaxing it with the learned potential PET-OMat"}, "ground_state": {"method": "r²SCAN+rVV10", "program": "dft", "energy_above_hull_meV_per_atom": 17, "magnetic_order": "none"}, "notes_on_the_results": {"notes": ["The line at 105 cm⁻¹ is 97% as strong as the strongest, so a small error could make them change places.", "In the vibration at 142 cm⁻¹, with the largest move of an atom taken as 0.1 Å, the first-order changes of length include +0.09 Å for Ge–Te (2.61 Å long) and −0.04 Å for Zn–Te (2.63 Å long).", "With a least direct gap of only 1.18 eV in r²SCAN+rVV10, the Raman strengths are rough, and in our test a gap of 1.2 eV gave ZnO the wrong strongest line. They grow fast as a gap narrows, so any error in the gap shows in them, and a laser of 2.33 eV that is near the real gap, or above it, gives other strengths, by resonance.", "Polar modes are given at their transverse frequencies, with only the Raman area that is scattered within about 15 cm⁻¹ of those. Their longitudinal and oblique waves scatter at other frequencies, up to 233 cm⁻¹, and are left out of the lines, the total and the shares.", "A separate calculation of its harmonic spectrum, by frozen waves, found no imaginary mode at its own wavevectors."]}, "run_times": {"this_property": ["r²SCAN+rVV10 finite-difference Γ-point phonons with their ground state (7 atoms, 5×5×5 k-mesh): 71 s on 4 vCPUs (AMD EPYC 9R45).", "r²SCAN DFPT permittivity and Born charges with their ground state (7 atoms, 5×5×5 k-mesh, 7×7×7 k-mesh for the density and further k-points of its own for the field's response): 37 s on 16 vCPUs (AMD EPYC).", "r²SCAN DFPT Raman tensors and χ⁽²⁾ with their ground state (7 atoms, 4×4×4 k-mesh, 9×9×9 k-mesh for the density and further k-points of its own for the field's response): 5.9 min on 16 vCPUs (Intel Xeon).", "Together these used 1.8 vCPU-hours."]}}